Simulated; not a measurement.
{"title": "Ge₂H₆(g) → GeH₃* + GeH₃*, at the two atoms of one dimer (bare Si and bare Si) on otherwise H-covered Si(001)-2×1, with one As atom just under the site", "sort": "dissociative adsorption", "process": "epitaxy on Si from the vapour, or its doping, pretreatment or contamination", "equation": "Ge₂H₆(g) → GeH₃* + GeH₃*", "surface": "H-covered Si(001)-2×1, with one As atom just under the site: rows of dimers, eight to a cell. Each dangling bond bears H, except at the reacting site. The site is the two atoms of one dimer (Si and Si), which are bare. What it costs to uncover a site isn't counted. In the equation, * marks a group on the surface.", "molecules": ["digermane"], "series": [{"series": "dissociative adsorption, as a guest atom changes (reaction: Ge₂H₆(g) → GeH₃* + GeH₃*; crystal: Si; face: (001)-2×1; cover of the other sites: H; at the two atoms of one dimer (bare Si and bare Si))", "what_changes": "a guest atom", "here": "with one As atom just under the site"}, {"series": "dissociative adsorption, as the reaction changes (crystal: Si; face: (001)-2×1; cover of the other sites: H; a guest atom: with one As atom just under the site; at the two atoms of one dimer (bare Si and bare Si))", "what_changes": "the reaction", "here": "Ge₂H₆(g) → GeH₃* + GeH₃*"}], "method": {"slab": "The slab has 7 atomic layers, and was built at the bulk's r²SCAN+rVV10 lattice constants. Its lowest two layers are held, as is the underside's ending of H. The top's reconstruction and cover were chosen, and weren't tested against others. For this record DFT relaxed all but the 64 held atoms of the slab's 158 (Si₁₁₁AsH₄₆), in a periodic cell of 15.37 by 15.37 Å at 90° (2.36 nm²) that is 27.5 Å high.", "dft": "Plane-wave PAW DFT in our DFT code, with a cutoff of 510 eV (around which the plane waves fade out), the single k-point (0.25, 0.25), Gaussian smearing of 0.02 eV and a dipole correction. Each gas is one molecule in a box, at the same cutoff. Structures were converged on r²SCAN+rVV10's own forces, to 0.03 eV/Å unless a doubt says otherwise, by our optimiser, in which a learned potential only chooses the next point. Each energy is then a single point with a search for lower electronic states, magnetic ones included. The values in HSE06-D3(BJ), rev-vdW-DF2 and RPBE are such single points on r²SCAN+rVV10's structures, and not those methods' own minima or saddles. RPBE has no dispersion term, so can put a state that dispersion binds, as it does a large adsorbed molecule, far too high.", "search": "Paths were searched with the potential PET-MAD (PET-MAD-S 1.6, learned from r²SCAN without spin), with D3(BJ) added. From 2 choices of reacting atoms it relaxed 112 poses with the bonds half made, tried to climb from 19 of them to saddles, and drove the bonds from 10 other starts, and found 13 paths, repeats included. 3 of the lowest paths were then tried in DFT. The record gives one that runs downhill from the gas if there is one, and otherwise the lowest, preferring those without side reactions. Each saddle has a negative curvature in DFT, and was followed down on both sides. A lower path, or another reaction altogether, may exist. Any barrier between the gas and the path's start wasn't searched for in DFT.", "zero_point_terms": "They are harmonic, from the vibrations of 14 atoms at and around the reacting bonds, with all the others held. Each is for r²SCAN+rVV10's own states, and needn't suit a method whose value is between others.", "warnings": "The optimiser's points go through the program's interface for dynamics, which can warn of a trajectory's energy whenever the search jumps to an unrelated structure. A real change of electronic state at a given structure shows against its single point, and is then listed as a doubt."}, "known_errors": ["This sort of step missed our check against measurements. Against 3 measured activation energies of hydrides' and HCl's sticking on Si(001) and Ge(001), with zero-point terms added and the lowest of our mechanisms for each, r²SCAN+rVV10 was off by 0.33 eV on average (98% of their mean size), and too low in each. On the same structures the error was 0.26 eV (77%) in HSE06-D3(BJ), 0.21 eV (62%) in rev-vdW-DF2, 0.19 eV (57%) in RPBE. An apparent activation energy of sticking is only a rough measure of the saddle's energy from the gas.", "In 94 random steps of this kind, a second search with two to four times the tries found a path more than 0.1 eV lower, or one with no barrier, in 6, where barriers averaged 1.0 eV. Six slower ones hadn't ended, and neither search can find a mechanism that wasn't among its routes.", "On our structures, mostly of non-metals, VASP's single points repeated 133 of r²SCAN+rVV10's barriers to 0.008 eV on average (1% of their mean size), and 159 reaction energies to 0.012 eV (1%). A finer k-mesh moved such values by under 0.01 eV on average (under 1%), and by 0.17 eV at most.", "Energies are electronic ones, extrapolated to no smearing, with no zero-point, thermal or entropy terms and no spin–orbit coupling. They hold for this slab and coverage, and the slab's size wasn't varied for this case."], "reacting_bonds": {"site_and_mechanism": "GeH₃ goes to a surface Si atom and GeH₃ to the other", "bonds_to_form": ["Ge159–Si11", "Ge160–Si12"], "bonds_to_break": ["Ge159–Ge160"]}, "outcome": "One saddle was found on the path.", "values": [{"quantity": "barrier", "definition": "The energy of the saddle less that of the adsorbed complex. The path itself starts 0.07 eV above the latter, and no barrier between those two was calculated.", "eV": {"r²SCAN+rVV10": 0.63, "HSE06-D3(BJ)": 0.7, "rev-vdW-DF2": 0.57, "RPBE": 0.61}, "agreement": "The slab's 3 methods with dispersion span 0.13 eV, or 21% of r²SCAN+rVV10's value.", "zero_point_term_to_add_eV": {"r²SCAN+rVV10": -0.07}}, {"quantity": "saddle's energy from the gas", "definition": "The energy of the saddle less that of the reactants apart. It's negative where the saddle lies below the gas's level.", "eV": {"r²SCAN+rVV10": 0.21, "HSE06-D3(BJ)": 0.06, "rev-vdW-DF2": 0.15, "RPBE": 0.94}, "agreement": "The slab's 3 methods with dispersion agree on the sign, and span 0.15 eV, or 71% of r²SCAN+rVV10's value. RPBE, without dispersion, has the same sign as r²SCAN+rVV10.", "zero_point_term_to_add_eV": {"r²SCAN+rVV10": -0.05}}, {"quantity": "reverse barrier", "definition": "The energy of the saddle less that of the path's end.", "eV": {"r²SCAN+rVV10": 1.96, "HSE06-D3(BJ)": 1.95, "rev-vdW-DF2": 1.83, "RPBE": 1.98}, "agreement": "The slab's 3 methods with dispersion span 0.13 eV, or 7% of r²SCAN+rVV10's value.", "zero_point_term_to_add_eV": {"r²SCAN+rVV10": -0.08}}, {"quantity": "largest rise", "definition": "Each method's own largest rise from one state to a later one, between the reactants and the products, among the states that it calculated. In r²SCAN+rVV10 it's from the adsorbed complex to the saddle.", "eV": {"r²SCAN+rVV10": 0.63, "HSE06-D3(BJ)": 0.7, "rev-vdW-DF2": 0.57, "RPBE": 0.94}, "agreement": "The slab's 3 methods with dispersion span 0.13 eV, or 21% of r²SCAN+rVV10's value.", "zero_point_term_to_add_eV": {"r²SCAN+rVV10": -0.07}}, {"quantity": "adsorption energy", "definition": "The energy of the adsorbed complex less that of the reactants apart. It's negative where the gas binds, before it reacts. Only places near the reacting sites were searched.", "eV": {"r²SCAN+rVV10": -0.42, "HSE06-D3(BJ)": -0.64, "rev-vdW-DF2": -0.42, "RPBE": 0.34}, "agreement": "The slab's 3 methods with dispersion agree on the sign, and span 0.22 eV, or 52% of r²SCAN+rVV10's value. RPBE, without dispersion, has the opposite sign to r²SCAN+rVV10.", "zero_point_term_to_add_eV": {"r²SCAN+rVV10": 0.02}}, {"quantity": "reaction energy", "definition": "The energy of the path's end less that of the reactants apart. It's negative where the step releases energy. The product is the minimum in which this path ends, and may not be the lowest.", "eV": {"r²SCAN+rVV10": -1.76, "HSE06-D3(BJ)": -1.89, "rev-vdW-DF2": -1.68, "RPBE": -1.03}, "agreement": "The slab's 3 methods with dispersion agree on the sign, and span 0.21 eV, or 12% of r²SCAN+rVV10's value. RPBE, without dispersion, has the same sign as r²SCAN+rVV10.", "zero_point_term_to_add_eV": {"r²SCAN+rVV10": 0.03}}], "rate_constants": {"about": "log₁₀ of rates in s⁻¹ over one saddle at one site, by harmonic transition-state theory. Each takes its method's energies, and r²SCAN+rVV10's quantum vibrations of the atoms that the zero-point terms cover, with those under 50 cm⁻¹ raised to that. The spread is that of the methods with dispersion. It isn't the whole error, since tunnelling, other paths, anharmonic motion and the other atoms' entropy are left out. None is given where a barrier is too low for the theory, or from a molecule that the method binds by under 3kT. They haven't been checked against measurements, and aren't rates of growth or etching.", "tables": [{"of": "From the gas over the saddle. It's for a free site and an ideal gas at 1 Torr, and holds while adsorbed molecules mostly desorb again. None is given where they would mostly fill the site.", "rates": [{"celsius": 400, "log10_per_second": {"r²SCAN+rVV10": 0.2, "HSE06-D3(BJ)": 1.3, "rev-vdW-DF2": 0.6, "RPBE": -5.3}, "spread_in_decades": 1.1}, {"celsius": 600, "log10_per_second": {"r²SCAN+rVV10": 0.7, "HSE06-D3(BJ)": 1.6, "rev-vdW-DF2": 1.0, "RPBE": -3.5}, "spread_in_decades": 0.9}, {"celsius": 800, "log10_per_second": {"r²SCAN+rVV10": 1.0, "HSE06-D3(BJ)": 1.8, "rev-vdW-DF2": 1.3, "RPBE": -2.4}, "spread_in_decades": 0.8}, {"celsius": 1000, "log10_per_second": {"r²SCAN+rVV10": 1.3, "HSE06-D3(BJ)": 1.9, "rev-vdW-DF2": 1.6, "RPBE": -1.6}, "spread_in_decades": 0.6}]}, {"of": "From the adsorbed complex over the saddle. The molecule can desorb instead, so this doesn't rank gases by how readily they react.", "rates": [{"celsius": 400, "log10_per_second": {"r²SCAN+rVV10": 8.2, "HSE06-D3(BJ)": 7.7, "rev-vdW-DF2": 8.6, "RPBE": null}, "spread_in_decades": 0.9}, {"celsius": 600, "log10_per_second": {"r²SCAN+rVV10": 9.2, "HSE06-D3(BJ)": 8.8, "rev-vdW-DF2": 9.6, "RPBE": null}, "spread_in_decades": 0.8}, {"celsius": 800, "log10_per_second": {"r²SCAN+rVV10": 9.9, "HSE06-D3(BJ)": 9.5, "rev-vdW-DF2": 10.1, "RPBE": null}, "spread_in_decades": 0.6}, {"celsius": 1000, "log10_per_second": {"r²SCAN+rVV10": 10.3, "HSE06-D3(BJ)": 10.0, "rev-vdW-DF2": 10.5, "RPBE": null}, "spread_in_decades": 0.5}]}, {"of": "Backwards from the path's end over the saddle.", "rates": [{"celsius": 400, "log10_per_second": {"r²SCAN+rVV10": -1.8, "HSE06-D3(BJ)": -1.7, "rev-vdW-DF2": -0.8, "RPBE": -1.9}, "spread_in_decades": 1.0}, {"celsius": 600, "log10_per_second": {"r²SCAN+rVV10": 1.5, "HSE06-D3(BJ)": 1.6, "rev-vdW-DF2": 2.3, "RPBE": 1.4}, "spread_in_decades": 0.8}, {"celsius": 800, "log10_per_second": {"r²SCAN+rVV10": 3.5, "HSE06-D3(BJ)": 3.6, "rev-vdW-DF2": 4.2, "RPBE": 3.5}, "spread_in_decades": 0.7}, {"celsius": 1000, "log10_per_second": {"r²SCAN+rVV10": 5.0, "HSE06-D3(BJ)": 5.0, "rev-vdW-DF2": 5.5, "RPBE": 4.9}, "spread_in_decades": 0.5}]}]}, "notes": ["The first path began above the adsorbed complex, and had its top at +0.31 eV from the reactants apart in r²SCAN+rVV10. So the potential also drove the step's bonds from that complex, and DFT tried the lowest of those paths. This record gives the second path. The first's last energy is -1.76 eV."], "states": {"about": "All of these are r²SCAN+rVV10's, unless a key names another method. An atom's number is its place in the cell, and a bonded neighbour is any atom within about 1.3 times the sum of the covalent radii, which at a saddle can be a mere contact. Energies count from the surface before the step, with any arriving gas far away. An imaginary wavenumber is from DFT's curvature along a direction that the optimiser's model gave, so its size is a lower limit. Stiff vibrations are the harmonic ones above 1300 cm⁻¹, of the atoms around the reacting bonds alone. Bader's charges are left out where their basins were doubtful, and on a slab with covalent bonds between like atoms, where their signs can mislead. Löwdin's are on another scale, and are too positive by the electrons that their orbitals miss, as their mean shows. Atoms' moments are Hirshfeld's. A slab's gap and edges are those of the whole thin slab at its k-points, surface states and underside included, so they aren't the material's own. Those points omit Γ, so they can overstate even the slab's gap, and serve only to compare states. Where a molecule has no bound empty level, its LUMO is a state of its box. The dipole is the whole cell's, and is positive where its positive end is on top.", "in_order": [{"state": "the surface before the step", "is": "a minimum", "bonded_neighbours_Å": {"Si11": "Si27 2.41, Si12 2.43, As23 2.48", "Si12": "Si24 2.35, Si28 2.35, Si11 2.43"}, "loewdin_charges_e": {"Si11": -0.12, "Si12": 0.02, "mean of all atoms": 0.04}, "moments_muB": {"cell": 1.0, "Si12": 0.58}, "gap_eV": {"r²SCAN+rVV10": 1.09, "HSE06-D3(BJ)": 1.4}, "band_edges_from_the_vacuum_eV": {"r²SCAN+rVV10": {"highest_filled": -4.86, "lowest_empty": -3.77}, "HSE06-D3(BJ)": {"highest_filled": -5.0, "lowest_empty": -3.6}}, "dipole_e_Å": 0.05}, {"state": "the arriving gas", "is": "a molecule of Ge₂H₆", "lengths_Å": {"Ge159–Ge160": 2.4}, "stiff_vibrations_per_cm": [2136, 2141, 2145, 2146, 2155, 2156], "bonded_neighbours_Å": {"Ge159": "H166 1.52, H165 1.52, H164 1.52, Ge160 2.40", "Ge160": "H162 1.52, H163 1.52, H161 1.52, Ge159 2.40"}, "loewdin_charges_e": {"Ge159": 0.28, "Ge160": 0.28, "mean of all atoms": 0.04}, "homo_lumo_gap_eV": {"r²SCAN+rVV10": 6.99, "HSE06-D3(BJ)": 7.16}}, {"state": "the adsorbed complex", "is": "a minimum off the path, the lowest that was found with the gas whole, which may lie at another site", "energy_eV": -0.42, "lengths_Å": {"Ge159–Ge160": 2.41, "Ge160–Si12": 3.79, "Ge159–H153": 3.0}, "stiff_vibrations_per_cm": [2105, 2112, 2119, 2127, 2137, 2144], "bonded_neighbours_Å": {"Si12": "Si24 2.35, Si28 2.35, Si11 2.43", "H153": "Si9 1.49", "Ge159": "H165 1.53, H164 1.53, H166 1.53, Ge160 2.41", "Ge160": "H161 1.52, H163 1.53, H162 1.53, Ge159 2.41"}, "loewdin_charges_e": {"Si12": 0.01, "H153": -0.06, "Ge159": 0.25, "Ge160": 0.25, "mean of all atoms": 0.04}, "moments_muB": {"cell": 1.0, "Si12": 0.52}, "gap_eV": {"r²SCAN+rVV10": 1.07, "HSE06-D3(BJ)": 1.39}, "dipole_e_Å": 0.07}, {"state": "the path's start", "is": "a minimum", "energy_eV": -0.35, "lengths_Å": {"Ge159–Si11": 4.19, "Ge160–Si12": 3.61, "Ge159–Ge160": 2.41}}, {"state": "the saddle", "is": "a saddle", "energy_eV": 0.21, "lengths_Å": {"Ge159–Si11": 3.76, "Ge160–Si12": 2.58, "Ge159–Ge160": 2.57}, "angles_deg": {"Ge160–Ge159–Si11": 88, "Ge159–Ge160–Si12": 83}, "imaginary_wavenumber_per_cm": 95, "stiff_vibrations_per_cm": [1705, 2043, 2068, 2072, 2111, 2141], "bonded_neighbours_Å": {"Si11": "Si27 2.41, Si12 2.46, As23 2.48", "Si12": "Si24 2.35, Si28 2.36, Si11 2.46, Ge160 2.58", "Ge159": "H166 1.52, H164 1.53, H165 1.53, Ge160 2.57", "Ge160": "H162 1.54, H161 1.54, H163 1.59, Ge159 2.57, Si12 2.58"}, "loewdin_charges_e": {"Si11": -0.14, "Si12": 0.07, "Ge159": 0.29, "Ge160": 0.18, "mean of all atoms": 0.04}, "moments_muB": {"cell": 1.0, "Ge159": 0.26, "Si12": 0.21}, "gap_eV": {"r²SCAN+rVV10": 0.74, "HSE06-D3(BJ)": 1.06}, "dipole_e_Å": 0.06}, {"state": "the path's end", "is": "a minimum", "energy_eV": -1.76, "lengths_Å": {"Ge159–Si11": 2.37, "Ge160–Si12": 2.37, "Ge159–Ge160": 4.19}, "stiff_vibrations_per_cm": [2114, 2119, 2126, 2134, 2134, 2137], "bonded_neighbours_Å": {"Si11": "Si27 2.34, Si12 2.37, Ge159 2.37, As23 2.46", "Si12": "Si28 2.34, Si24 2.36, Si11 2.37, Ge160 2.37", "Ge159": "H166 1.53, H165 1.53, H164 1.53, Si11 2.37", "Ge160": "H162 1.53, H163 1.53, H161 1.53, Si12 2.37"}, "loewdin_charges_e": {"Si11": 0.09, "Si12": 0.05, "Ge159": 0.24, "Ge160": 0.24, "mean of all atoms": 0.04}, "moments_muB": {"cell": 1.0, "Si38": 0.11}, "gap_eV": {"r²SCAN+rVV10": 0.22, "HSE06-D3(BJ)": 0.37}, "dipole_e_Å": 0.25}]}, "structures": {"about": "Positions in Å of the reacting groups and the atoms that hold them, with the vacuum along +z. The slab is periodic in its plane, so two bonded atoms may be printed a cell apart. The minima and saddles are r²SCAN+rVV10's.", "the path's start": "Si11 8.24 7.69 15.33; Si12 10.63 7.71 14.91; As23 7.81 5.84 13.74; Si24 11.42 5.81 13.79; Si27 7.83 9.52 13.82; Si28 11.42 9.61 13.78; Ge159 10.78 8.82 18.46; Ge160 12.98 8.43 17.56; H161 14.05 8.73 18.62; H162 13.28 9.32 16.35; H163 13.15 6.97 17.13; H164 9.92 9.66 17.53; H165 10.91 9.56 19.79; H166 10.08 7.49 18.70", "the saddle": "Si11 8.24 7.70 15.34; Si12 10.67 7.70 14.94; As23 7.82 5.85 13.75; Si24 11.41 5.80 13.76; Si27 7.83 9.52 13.82; Si28 11.40 9.60 13.76; Ge159 10.47 8.63 18.22; Ge160 12.48 7.93 16.78; H161 12.99 6.94 17.84; H162 13.21 9.27 16.90; H163 13.27 7.34 15.53; H164 9.58 9.62 17.47; H165 11.05 9.30 19.47; H166 9.66 7.40 18.60", "the path's end": "Si11 8.52 7.79 15.04; Si12 10.89 7.71 15.01; As23 7.78 5.78 13.83; Si24 11.45 5.77 13.79; Si27 7.82 9.62 13.76; Si28 11.45 9.62 13.76; Ge159 7.57 7.71 17.22; Ge160 11.75 7.60 17.21; H161 10.87 6.69 18.07; H162 11.81 8.97 17.87; H163 13.16 7.00 17.19; H164 6.11 8.18 17.16; H165 8.34 8.64 18.16; H166 7.60 6.30 17.79"}, "run_times": ["relaxations with the learned potential PET-MAD and D3(BJ) (158 atoms): 51 s on 8 vCPUs (AMD EPYC).", "r²SCAN+rVV10 relaxation in our DFT code, with the learned potential PET-MAD choosing the steps, 6 runs (158 to 166 atoms): 264 to 694 s each on 16 vCPUs (AMD EPYC).", "r²SCAN+rVV10 single point in our DFT code, with a search for lower electronic states, 12 runs (158 to 166 atoms): 174 to 745 s each on 16 vCPUs (AMD EPYC, AMD EPYC 9755, Intel Xeon).", "search for the step's paths with the learned potential PET-MAD and D3(BJ) (166 atoms): 2,278 s on 16 vCPUs (AMD EPYC).", "r²SCAN+rVV10 relaxation of a molecule in our DFT code, with the learned potential PET-MAD choosing the steps (8 atoms): 21 s on 8 vCPUs (AMD EPYC).", "r²SCAN+rVV10 single point of a molecule in our DFT code, with a search for lower electronic states (8 atoms): 20 s on 8 vCPUs (AMD EPYC).", "r²SCAN+rVV10 search for saddles and their ends in our DFT code, with the learned potential PET-MAD choosing the steps, 2 runs (166 atoms): 4,147 to 5,400 s each on 16 vCPUs (AMD EPYC, AMD EPYC 9755).", "rev-vdW-DF2 single point of a molecule in our DFT code, with a search for lower electronic states (8 atoms): 14 s on 8 vCPUs (AMD EPYC).", "RPBE single point of a molecule in our DFT code, with a search for lower electronic states (8 atoms): 6 s on 8 vCPUs (AMD EPYC).", "HSE06-D3(BJ) single point of a molecule in our DFT code, with a search for lower electronic states (8 atoms): 18 s on 8 vCPUs (AMD EPYC).", "rev-vdW-DF2 single point in our DFT code, with a search for lower electronic states (158 atoms): 140 s on 16 vCPUs (AMD EPYC).", "RPBE single point in our DFT code, with a search for lower electronic states (158 atoms): 127 s on 16 vCPUs (AMD EPYC).", "HSE06-D3(BJ) single point in our DFT code, with a search for lower electronic states (158 atoms): 20 s on one H200.", "rev-vdW-DF2 single points on 3 structures in our DFT code, with a search for lower electronic states, 2 runs (166 atoms): 842 to 1,524 s each on 16 vCPUs (AMD EPYC, AMD EPYC 9755).", "RPBE single points on 3 structures in our DFT code, with a search for lower electronic states, 2 runs (166 atoms): 665 to 984 s each on 16 vCPUs (AMD EPYC, AMD EPYC 9755).", "HSE06-D3(BJ) single points on 3 structures in our DFT code, with a search for lower electronic states (166 atoms): 68 s on one H200.", "r²SCAN+rVV10 force constants by finite differences in our DFT code, 6 runs (158 to 166 atoms): 1,661 to 5,755 s each on 16 vCPUs (AMD EPYC, AMD EPYC 9755, Intel Xeon).", "r²SCAN+rVV10 force constants by finite differences in our DFT code (8 atoms): 106 s on 8 vCPUs (AMD EPYC).", "search for paths from the adsorbed complex with the learned potential PET-MAD and D3(BJ) (166 atoms): 3,655 s on 8 vCPUs (AMD EPYC 9755).", "r²SCAN+rVV10 search for a saddle in our DFT code, with the learned potential PET-MAD choosing the steps, 2 runs (166 atoms): 1,294 to 1,502 s each on 16 vCPUs (AMD EPYC 9755).", "HSE06-D3(BJ) single points on 3 structures in our DFT code, with a search for lower electronic states (166 atoms): 67 s on one H100."]}